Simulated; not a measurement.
{"formula": "RhPtSn2", "space_group": "P-3m1", "property": "optical response and colour of a metal", "method": {"name": "r²SCAN", "program": "dft", "known_error": "In our tests on 21 metals, its reflectance near 633 nm missed the measured one by 4 percentage points in the median, but by 19 to 28 in copper, TiN and AuAl₂, and in an earlier test by 38 in VN."}, "notes": ["The spectrum is that of independent particles, without local fields or spin–orbit coupling. The free electrons' damping isn't calculated, but taken as 0.1 eV. The transitions between bands are smeared by 0.1 eV, and their lifetimes, which would smooth peaks and dips, are left out.", "The lowest plasmon is taken as the first energy at which ε₁ rises through zero with an ε₂ under 2, or under 5 if that zero is sharp. The strongest peak of energy loss can lie far higher. Over 8 eV ε₁ often grazes zero, so the plasmon can be many eV wide, and another zero could have counted. Its energy hasn't been tested against measurement."], "caution": "The crystal's structure or ground state is in some doubt; see the notes after the results.", "values": {"unscreened_plasma_energy_of_free_electrons_eV": 7.13, "least_unscreened_plasma_energy_over_polarisations_eV": 5.39, "polarisation_of_plasmon_and_onset": "across c", "lowest_plasmon_eV": 15.19, "interband_onset_eV": null, "reflectance_percent": {"450 nm": 50, "550 nm": 55, "633 nm": 62, "650 nm": 62}, "permittivity_at_633_nm": {"ε1": -10, "ε2": 11}, "interband_ε2": {"0.5 eV": 7.1, "0.75 eV": 5.4, "1 eV": 11, "1.25 eV": 25, "1.5 eV": 19, "2 eV": 9.6, "3 eV": 9.1, "5 eV": 9.7}, "plasmonic_quality_−ε1/ε2_at_633_nm": 0.93, "colour_CIELAB": {"L*": 79, "a*": 5, "b*": 6, "C*": 8}, "sunlight_absorbed_by_an_opaque_piece_percent": 36, "daylight_through_a_10_nm_film_percent": 37, "width_of_hyperbolic_range_eV": 0.0, "absorption_of_a_small_sphere_in_water_um2_per_um3": {"400 to 700 nm": 20, "700 to 1350 nm": 6.8}, "mean_interband_ε2_from_800_to_2500_nm": 14}, "structure": {"cell": {"a": 4.032, "c": 5.58}, "sites": [["Rh", "1a", 0, 0, 0], ["Pt", "1b", 0, 0, 0.5], ["Sn", "2d", "1/3", "2/3", 0.2425]], "relaxed_in": "r²SCAN", "starting_structure": "a guess, made by putting other elements into another crystal's structure, and relaxing or resizing it with learned potentials"}, "ground_state": {"method": "r²SCAN", "program": "dft", "energy_above_hull_meV_per_atom": 0, "magnetic_order": "none"}, "notes_on_the_results": {"notes": ["A reflectance is a flat surface's at normal incidence, and the colour is that of its mirror reflection in daylight. They and ε are means over polarisations. The film is free-standing, and the sunlight is AM1.5G. The sphere is far smaller than the wavelength, and a value for a range is a mean over photon energy.", "The crystal is so anisotropic that the film is calculated from the whole tensor of ε, and not from its mean. The film's value is the daylight that passes through flat grains which are much wider than the wavelength, averaged over all their orientations, for unpolarised light that falls face on. A single crystal 10 nm thick would pass 32 to 42%, depending on its orientation. A film whose grains are far smaller than its thickness would pass 38%, by Bruggeman's effective medium. We haven't tested either model of the grains against a measured film, and grains of a size between them can give a value outside both.", "The free electrons' plasma energy is 7.13 eV (7.9 across c and 5.4 along c). The plasmon is given for light polarised across c, where the crystal conducts best. That polarisation's ε₁ first rises through zero at 3.58 eV, but with an ε₂ of 6.9 that is too damped to count as a plasmon. The lowest zero that is sharp, or has little loss, is the plasmon at 15.19 eV.", "Up to 8 eV, the mean ε₂ of the transitions between bands has local peaks of 25 at 1.3 eV, 10 at 2.7 eV and 10 at 4.5 eV. For light polarised across c, the ε₂ of the transitions between bands is already over 1 at 0.3 eV, the lowest energy that is looked at, so no onset is given. A clear window, in which it stays under 1 just above the plasmon, is looked for only where the plasmon lies under 5 eV.", "At 633 nm, by axis, ε is −17 + 13i across c and 3.4 + 7.6i along c. Depending on the polarisation, it reflects 77% across c and 32% along c, a contrast of 45 points.", "Between 0.5 and 5 eV, a small sphere of it in water absorbs with its most prominent peak at 3.40 eV, where its cross-section for each volume is 39 μm² per μm³ and ε is −1.6 + 6.9i for the polarisation that absorbs most. By 5 eV that cross-section has risen further, to 54. The sphere's plasmon needs ε₁ near −3.5 and a small ε₂.", "From 1.42 eV to 3.57 eV, ε₁ is negative for one polarisation and positive for another, and that is the widest of several such stretches. But to count as hyperbolic it has to be larger in size than ε₂ in both, and no such range is 0.05 eV wide. Within that stretch it comes nearest at 2.28 eV, where ε is −8.4 + 8.6i across c and 6.9 + 7.0i along c.", "The remaining notes are on the crystal's structure and ground state.", "Learned potentials relaxed some other structures of this formula and put them higher, and DFT didn't calculate them, so one may still be lower."]}, "run_times": {"this_property": ["r²SCAN single point with independent-particle optics (4 atoms, 972 k-points, 34 empty bands): 8.2 min on 4 vCPUs (AMD EPYC)."]}}